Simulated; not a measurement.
{"formula": "FrYbSe2", "space_group": "R-3m", "property": "altermagnetism and spin splitting", "method": {"name": "r²SCAN+rVV10", "program": "dft", "known_error": "Its classing of a given order agreed with a second analysis for all 137 antiferromagnets in our tests, so it is as sure as the calculated order and structure."}, "notes": ["These values belong to the calculated collinear order, which may well not be the real one, and another order would have others.", "The values leave out spin–orbit coupling.", "The remaining notes are on the crystal's structure and ground state.", "Nearly all the compounds of Fr from which the hull is built are copies of like elements' compounds, so a missing competing phase is likelier than usual.", "r²SCAN binds trivalent Yb too weakly, by about 0.6 eV for each Yb atom beyond its usual error, and divalent YbCl₂ by 0.4, in our tests against measurement. It also puts Yb's filled 4f levels too high, which narrows the gap of a compound of divalent Yb or closes it.", "r²SCAN+rVV10 can give a metal moments that are too large, or that the real one lacks, and can choose the wrong order."], "caution": "The crystal's structure or ground state is in some doubt; see the notes after the results.", "structure": {"cell": {"a": 4.217, "c": 25.162}, "sites": [["Fr", "3a", 0, 0, 0], ["Yb", "3b", 0, 0, 0.5], ["Se", "6c", 0, 0, 0.2262]], "relaxed_in": "r²SCAN+rVV10", "starting_structure": "a guess, made by putting other elements into another crystal's structure, with its cell estimated from like compounds, by learned potentials and a fit to DFT's volumes"}, "values": {"is_altermagnet": false, "largest_spin_moment_within_a_sphere_μB": 0.68}, "ground_state": {"method": "r²SCAN+rVV10", "program": "dft", "energy_above_hull_meV_per_atom": 2, "magnetic_order": "antiferromagnetic"}, "notes_on_the_results": {"notes": ["In the calculated order, spins are opposed in 2/3 of the Yb–Yb pairs at 4.22 Å. The real crystal's pattern can be another.", "It isn't an altermagnet, since a translation takes one spin's atoms to the other's, which makes the two spins' bands the same at every k-point. None of the orders that were searched is one.", "The remaining notes are on the crystal's structure and ground state.", "With an open 4f shell on Yb, the crystal may really have a gap: in our tests r²SCAN left none in NaYbS₂, to which HSE06 gave 2.2 eV."]}}